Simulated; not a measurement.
{"formula": "AgCd2GaO4", "space_group": "I-42m", "property": "dielectric response", "method": {"name": "r²SCAN perturbation theory, at 0 K", "program": "dft", "known_error": "In our tests against measurements, in r²SCAN, electronic permittivities were typically 5% off (81 crystals)."}, "notes": ["HSE06, or a U, can also open a gap in a crystal that is really a metal, and an insulator's response then doesn't apply to it.", "The remaining notes are on the crystal's structure and ground state.", "r²SCAN puts Cu's and Ag's filled d levels too high, so such a compound's gap is typically 0.8 to 1.5 eV too narrow, and can close."], "caution": "Some of these results are doubtful; see the notes after them.", "structure": {"cell": {"a": 5.182, "c": 8.828}, "sites": [["Ag", "2a", 0, 0, 0], ["Cd", "4d", 0, 0.5, 0.25], ["Ga", "2b", 0, 0, 0.5], ["O", "8i", 0.2083, 0.2083, 0.382]], "relaxed_in": "r²SCAN", "starting_structure": "a calculated one, made by putting other elements into a structure from the Materials Project or the Crystallography Open Database and relaxing it with the learned potential PET-OMat"}, "values": {"static_permittivity": null, "electronic_permittivity": null, "ionic_permittivity": null, "refractive_index": null, "principal_refractive_indices": null, "birefringence": null, "reflectance_below_the_gap": null, "electronic_polarisability_Å3_per_formula_unit": null, "static_permittivity_tensor": null, "electronic_permittivity_tensor": null, "born_charges_e": null, "infrared_active_frequencies_cm-1": null, "permittivity_that_each_adds": null, "other_optical_frequencies_cm-1": null, "highest_polar_longitudinal_frequency_cm-1": null}, "ground_state": {"method": "r²SCAN", "program": "dft", "energy_above_hull_meV_per_atom": 80, "magnetic_order": "none"}, "notes_on_the_results": {"notes": ["No permittivity is given. In r²SCAN the crystal has no gap, so it screens a steady field completely.", "The crystal has no gap in r²SCAN, and a separate run found one of 1.09 eV in HSE06."]}}